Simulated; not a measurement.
{"formula": "Mg7Zr", "space_group": "I4/mmm", "property": "magnetic moments under pressure", "method": {"name": "r²SCAN, from cells of slightly less and more volume with the shape and atoms relaxed, at 0 K", "program": "dft", "known_error": "In our tests of r²SCAN on three strongly magnetic metals, the net moment's fall with pressure was within 12% of the measured one in two of them, but three times too small in YFe₂, and in 29 crystals whose d ln m/d ln V was 1 or more, another meta-GGA found no magnetic order in half, and typically differed by a factor of two in the rest."}, "caution": "The crystal's structure or ground state is in some doubt; see the notes after the results.", "values": {"log_moment_slope_with_log_volume": 4.11, "hydrostatic_bulk_modulus_GPa": 46.3}, "structure": {"cell": {"a": 4.528, "c": 17.384}, "sites": [["Mg", "2a", 0, 0, 0], ["Mg", "4e", 0, 0, 0.2562], ["Mg", "8g", 0, 0.5, 0.1239], ["Zr", "2b", 0, 0, 0.5]], "relaxed_in": "r²SCAN", "starting_structure": "a calculated one from the Alexandria database"}, "ground_state": {"method": "r²SCAN", "program": "dft", "energy_above_hull_meV_per_atom": 17, "magnetic_order": "antiferromagnetic"}, "notes_on_the_results": {"notes": ["With 2% less and more volume (steps of 0.02 in ln V), and the shape and atoms relaxed, in the same magnetic order, the pressure changes by +0.96 and −0.89 GPa, which is a bulk modulus of 46.3 GPa. Each 1% of volume changes a by 0.31% and c by 0.38%.", "The integral of the spin density's size, which is 0.11 μB per atom, changes by −8.62% when squeezed and by +7.81% when stretched, so d ln m/d ln V is 4.11.", "The remaining notes are on the crystal's structure and ground state.", "Learned potentials relaxed some other structures of this formula and put them higher, and DFT didn't calculate them, so one may still be lower.", "Only some starts reach its moments, and DFT often gives such a metal moments that the real one lacks, so this one's may not be real."]}, "run_times": {"this_property": ["r²SCAN relaxation in a fixed cell, 9 runs (16 atoms, 288 k-points, spin-polarised): from 30 s (1 step) to 86 s (3 steps) on 16 vCPUs, summing to 8.1 min."]}}